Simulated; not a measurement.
{"series": "CC(CF3)O* → CF3CO* + C*, on the clean faces of conductors", "what_changes": "the face", "about": "These values are gathered from the members' own records, and the series may have further members that aren't given here. A pair of members is compared in the methods that have both. The methods disagree on it if two put it in opposite orders, each by more than any stated margin, and it's otherwise too close to tell if one is within that margin. Signs are counted likewise. A percentage is null where the mean size is within the margin. Agreement between methods doesn't show that they're right.", "quantities": [{"quantity": "the reaction's energy, in eV", "methods_and_checks": ["Plane-wave PAW DFT. rev-vdW-DF2 made the structures and vibrations, from starts that learned potentials proposed, and r²SCAN+rVV10, optB88-vdW and RPBE are single points on those structures. optB88-vdW is close kin to rev-vdW-DF2, so their agreement shows little, and RPBE has no dispersion, so it binds large fragments too weakly. A star marks what is adsorbed. Each fragment is alone in its cell on a clean face, where a film that grows is crowded and rough. Energies are electronic, with no zero-point energy unless they say so. Against 9 binding energies of H, O and small molecules on Ru, Rh and Ir, derived from measurements, the mean absolute error was 0.33 eV (29% of the mean size) in rev-vdW-DF2, 0.49 (43%) in r²SCAN+rVV10, 0.33 (29%) in optB88-vdW and 0.29 (25%) in RPBE. In rev-vdW-DF2, all of them were too strong. RPBE's error is mostly that of NH₃ and two alkanes, which it binds too weakly or not at all. In rev-vdW-DF2, 7 differences between them of over 0.2 eV (0.61 on average) were 25% off, and 100% had the right sign. So rev-vdW-DF2 missed our pass mark (0.2 eV and 25%, with differences under 50% off and 85% right in sign). Trends between faces are barely tested. No measured case had a halogen, a precursor or a large ligand, or was on Mo or a compound."], "members": [{"member": "Ir(100)", "rev-vdW-DF2": -0.89, "r²SCAN+rVV10": -1.04, "optB88-vdW": -0.82, "RPBE": -0.73}, {"member": "Ir(111)", "rev-vdW-DF2": -0.12, "r²SCAN+rVV10": -0.22, "optB88-vdW": -0.13, "RPBE": -0.18}, {"member": "Ir(211)", "rev-vdW-DF2": -0.24, "r²SCAN+rVV10": -0.3, "optB88-vdW": -0.3, "RPBE": -0.61}, {"member": "Rh(100)", "rev-vdW-DF2": -1.2, "r²SCAN+rVV10": -1.4, "optB88-vdW": -1.12, "RPBE": -0.96}, {"member": "Rh(111)", "rev-vdW-DF2": -0.1, "r²SCAN+rVV10": -0.23, "optB88-vdW": -0.08, "RPBE": 0.02}, {"member": "Rh(211)", "rev-vdW-DF2": -0.1, "r²SCAN+rVV10": -0.16, "optB88-vdW": -0.03, "RPBE": -0.16}, {"member": "Ru(0001)", "rev-vdW-DF2": -0.09, "r²SCAN+rVV10": -0.19, "optB88-vdW": -0.08, "RPBE": 0.03}], "agreement": {"margin": 0.05, "all methods but RPBE": {"on_each_member's_sign": {"agree": 6, "disagree": 0, "too_close_to_tell": 1}, "on_each_pair's_order": {"agree": 15, "disagree": 0, "too_close_to_tell": 6}}, "all methods": {"on_each_member's_sign": {"agree": 4, "disagree": 0, "too_close_to_tell": 3}, "on_each_pair's_order": {"agree": 15, "disagree": 1, "too_close_to_tell": 5}}, "r²SCAN+rVV10 against rev-vdW-DF2": {"on_each_member's_sign": {"agree": 7, "disagree": 0}, "on_each_pair's_order": {"agree": 15, "disagree": 0, "too_close_to_tell": 6}, "mean_difference": -0.114, "mean_absolute_difference_as_percent_of_the_mean_size": 29.2, "mean_absolute_difference_in_changes_between_members_as_percent_of_their_mean_size": 12.5}, "optB88-vdW against rev-vdW-DF2": {"on_each_member's_sign": {"agree": 6, "disagree": 0, "too_close_to_tell": 1}, "on_each_pair's_order": {"agree": 15, "disagree": 0, "too_close_to_tell": 6}, "mean_difference": 0.0257, "mean_absolute_difference_as_percent_of_the_mean_size": 11.7, "mean_absolute_difference_in_changes_between_members_as_percent_of_their_mean_size": 12.7}, "RPBE against rev-vdW-DF2": {"on_each_member's_sign": {"agree": 5, "disagree": 0, "too_close_to_tell": 2}, "on_each_pair's_order": {"agree": 15, "disagree": 0, "too_close_to_tell": 6}, "mean_difference": 0.0214, "mean_absolute_difference_as_percent_of_the_mean_size": 41.2, "mean_absolute_difference_in_changes_between_members_as_percent_of_their_mean_size": 48.5}}}, {"quantity": "the barrier, as the rise from the reactants to the highest of them, the top and the products, in eV", "methods_and_checks": ["Plane-wave PAW DFT. rev-vdW-DF2 made the structures and vibrations, from starts that learned potentials proposed, and r²SCAN+rVV10, optB88-vdW and RPBE are single points on those structures. optB88-vdW is close kin to rev-vdW-DF2, so their agreement shows little, and RPBE has no dispersion, so it binds large fragments too weakly. A star marks what is adsorbed. Each fragment is alone in its cell on a clean face, where a film that grows is crowded and rough. Energies are electronic, with no zero-point energy unless they say so. Against 15 barriers of small molecules on Ru, Rh, Ir and NiAl, derived from measurements (three are those of functionals that match molecular beams, one of them RPBE), the mean absolute error was 0.41 eV (46% of the mean size) in rev-vdW-DF2, 0.50 (55%) in r²SCAN+rVV10, 0.35 (39%) in optB88-vdW and 0.16 (18%) in RPBE. On average rev-vdW-DF2 put the 7 from the gas 0.56 eV (77%) too low, the 5 splittings on the surface 0.29 eV (31%) too low and the 3 recombinations 0.28 eV (22%) too high. In rev-vdW-DF2, 29 differences between them of over 0.2 eV (0.87 on average) were 58% off, and 86% had the right sign. So rev-vdW-DF2 missed our pass mark (0.2 eV and 25%, with differences under 50% off and 85% right in sign). RPBE met it. Trends between faces are barely tested. No measured case had a halogen, a precursor or a large ligand, or was on Mo or a silicide."], "members": [{"member": "Ir(100)", "rev-vdW-DF2": 0.87, "r²SCAN+rVV10": 0.9, "optB88-vdW": 0.88, "RPBE": 0.83}, {"member": "Ir(111)", "rev-vdW-DF2": 0.64, "r²SCAN+rVV10": 0.62, "optB88-vdW": 0.65, "RPBE": 0.63}, {"member": "Ir(211)", "rev-vdW-DF2": 0.98, "r²SCAN+rVV10": 1.0, "optB88-vdW": 0.95, "RPBE": 0.87}, {"member": "Rh(100)", "rev-vdW-DF2": 0.73, "r²SCAN+rVV10": 0.72, "optB88-vdW": 0.79, "RPBE": 0.8}, {"member": "Rh(111)", "rev-vdW-DF2": 0.69, "r²SCAN+rVV10": 0.67, "optB88-vdW": 0.71, "RPBE": 0.7}, {"member": "Rh(211)", "rev-vdW-DF2": 1.12, "r²SCAN+rVV10": 1.23, "optB88-vdW": 1.08, "RPBE": 1.01}, {"member": "Ru(0001)", "rev-vdW-DF2": 0.58, "r²SCAN+rVV10": 0.55, "optB88-vdW": 0.59, "RPBE": 0.57}], "agreement": {"margin": 0.05, "all methods but RPBE": {"on_each_member's_sign": {"agree": 7, "disagree": 0}, "on_each_pair's_order": {"agree": 19, "disagree": 0, "too_close_to_tell": 2}}, "all methods": {"on_each_member's_sign": {"agree": 7, "disagree": 0}, "on_each_pair's_order": {"agree": 17, "disagree": 0, "too_close_to_tell": 4}}, "r²SCAN+rVV10 against rev-vdW-DF2": {"on_each_member's_sign": {"agree": 7, "disagree": 0}, "on_each_pair's_order": {"agree": 19, "disagree": 0, "too_close_to_tell": 2}, "mean_difference": 0.0114, "mean_absolute_difference_as_percent_of_the_mean_size": 4.3, "mean_absolute_difference_in_changes_between_members_as_percent_of_their_mean_size": 22.6}, "optB88-vdW against rev-vdW-DF2": {"on_each_member's_sign": {"agree": 7, "disagree": 0}, "on_each_pair's_order": {"agree": 19, "disagree": 0, "too_close_to_tell": 2}, "mean_difference": 0.00571, "mean_absolute_difference_as_percent_of_the_mean_size": 3.2, "mean_absolute_difference_in_changes_between_members_as_percent_of_their_mean_size": 16.1}, "RPBE against rev-vdW-DF2": {"on_each_member's_sign": {"agree": 7, "disagree": 0}, "on_each_pair's_order": {"agree": 17, "disagree": 0, "too_close_to_tell": 4}, "mean_difference": -0.0286, "mean_absolute_difference_as_percent_of_the_mean_size": 6.4, "mean_absolute_difference_in_changes_between_members_as_percent_of_their_mean_size": 32.7}}}]}